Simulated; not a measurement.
{"formula": "C14H14Br4O5", "space_group": "P-1", "property": "refractive index and optical absorption", "method": {"name": "r²SCAN+rVV10 by independent particles, moved to HSE06's gap, without excitons, local fields, phonons or spin–orbit coupling", "program": "dft", "known_error": "In our tests on three crystals of molecules or rare-gas atoms the refractive index was 6 to 9% too high, partly because their relaxed cells are denser than the measured ones."}, "notes": ["Local fields, which are strong in a molecule or a molecular ion, would lower the index most along its bonds, and can halve the birefringence, though they hardly changed a carbonate's.", "The onsets rest on HSE06's gap, which is too narrow in such crystals, and leave out excitons, which lower a real edge and so take back much of that error, or reverse it. In our two tests, that gap lay 0.3 and 0.4 eV above the measured edge of absorption.", "Coordinates of k are in the reciprocal axes of the conventional cell.", "The remaining notes are on the crystal's structure and ground state.", "In a crystal of molecules, the gap in r²SCAN+rVV10 was typically 35 to 45% narrower than by G₀W₀ in our tests."], "values": {"refractive_index_at_long_wavelengths": 1.8, "electronic_permittivity": 3.24, "refractive_index_at_589_nm": 1.84, "refractive_index_at_589_nm_by_polarisation": {"at 3° from a": 1.58, "at 37° from b": 1.93, "at 25° from c": 1.99}, "birefringence_at_long_wavelengths": 0.359, "birefringence_at_589_nm": 0.401, "abbe_number": 24, "onset_of_direct_absorption_at_1_per_μm_eV": 4.6, "onset_above_band_gap_eV": 0.04, "onset_of_direct_absorption_at_10_per_μm_eV": 4.7, "direct_absorption_at_589_nm_per_μm": 0, "efficiency_of_an_ideal_solar_cell_0.5_μm_thick_by_direct_absorption_percent": 0.0}, "structure": {"cell": {"a": 6.738, "b": 8.335, "c": 15.445, "alpha": 99.71, "beta": 92.9, "gamma": 100.96}, "sites": [["C", "2i", 0.0144, 0.4366, 0.1768], ["C", "2i", 0.0136, 0.348, 0.2451], ["C", "2i", 0.0441, 0.6479, 0.9174], ["C", "2i", 0.0634, 0.4321, 0.3312], ["C", "2i", 0.0666, 0.6111, 0.1951], ["C", "2i", 0.1113, 0.6911, 0.2827], ["C", "2i", 0.1121, 0.6036, 0.3517], ["C", "2i", 0.3759, 0.1926, 0.7538], ["C", "2i", 0.3755, 0.2561, 0.6763], ["C", "2i", 0.412, 0.4264, 0.676], ["C", "2i", 0.4162, 0.3052, 0.8324], ["C", "2i", 0.4499, 0.5371, 0.7568], ["C", "2i", 0.4538, 0.4755, 0.8348], ["C", "2i", 0.4845, 0.7207, 0.756], ["H", "2i", 0.0272, 0.7865, 0.7688], ["H", "2i", 0.1047, 0.8097, 0.1407], ["H", "2i", 0.0573, 0.0617, 0.0923], ["H", "2i", 0.0883, 0.3609, 0.0442], ["H", "2i", 0.1508, 0.586, 0.9481], ["H", "2i", 0.1505, 0.6684, 0.419], ["H", "2i", 0.1682, 0.9394, 0.0346], ["H", "2i", 0.2555, 0.83, 0.8942], ["H", "2i", 0.3483, 0.06, 0.7523], ["H", "2i", 0.3707, 0.405, 0.5507], ["H", "2i", 0.3649, 0.2379, 0.2657], ["H", "2i", 0.3747, 0.7432, 0.707], ["H", "2i", 0.4, 0.1157, 0.1362], ["H", "2i", 0.4837, 0.5614, 0.897], ["O", "2i", 0.067, 0.6879, 0.1256], ["O", "2i", 0.1297, 0.8207, 0.9251], ["O", "2i", 0.1683, 1.0011, 0.0947], ["O", "2i", 0.4149, 0.4925, 0.602], ["O", "2i", 0.4665, 0.816, 0.8395], ["Br", "2i", 0.0651, 0.3057, 0.4224], ["Br", "2i", 0.1661, 0.9262, 0.3101], ["Br", "2i", 0.3294, 0.1083, 0.5663], ["Br", "2i", 0.4166, 0.2236, 0.9405]], "relaxed_in": "r²SCAN+rVV10", "starting_structure": "a measured one from the Crystallography Open Database"}, "ground_state": {"method": "r²SCAN+rVV10", "program": "dft", "energy_above_hull_meV_per_atom": 236, "magnetic_order": "none"}, "notes_on_the_results": {"notes": ["Every transition is moved up by 0.81 eV, which makes the least direct gap 4.60 eV, as in HSE06. The band gap in HSE06 is 4.56 eV, and without phonons nothing is absorbed between the two.", "The transition across r²SCAN+rVV10's least direct gap, at a point near k = (−0.17, 0.33, 0.08), is weak: its Kane energy 2|p|²/m is 0.06 eV, as a mean over polarisations. The first transition at that point whose mean Kane energy is 1 eV or more lies 0.35 eV higher. But absorption is strong just above that gap, so the transition across the least direct gap doesn't describe the edge.", "The polarisations' onsets lie close together: their spread, from where one reaches 1 per μm to where all do, is 0.06 eV.", "Up to 12 eV, the mean ε₂, smoothed by 0.1 eV, has 5 peaks, of which the lowest in energy and the most prominent are 2.8 at 4.9 eV, 5.4 at 5.4 eV, 3.4 at 6.2 eV and 2.6 at 9.0 eV.", "The remaining notes are on the crystal's structure and ground state.", "Its volume ends 7% smaller than in the measured structure from which it began. The calculation leaves out thermal and zero-point expansion."]}, "run_times": {"this_property": ["HSE06 single point with band energies (74 atoms, 9 k-points, bands at 11 k-points): 28 s on 32 vCPUs (AMD EPYC).", "r²SCAN+rVV10 single point with independent-particle optics (74 atoms, 24 k-points, 12-point k-mesh for the optics, 320 bands, k·p interpolation between the k-points): 36 s on 16 vCPUs (AMD EPYC).", "r²SCAN+rVV10 single point with independent-particle optics (74 atoms, 24 k-points, 1 k-point for the optics, 117 empty bands): 36 s on 16 vCPUs (AMD EPYC).", "Together these used 34 vCPU-minutes."]}}